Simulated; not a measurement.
{"formula": "Ru2Zn3Sn2", "space_group": "Pnma", "property": "surface energy and work function", "of": {"face": "(1 0 1)", "terminations": ["Sn, with Zn at 0.25 Å and Zn at 1.19 Å beneath it as cut", "Zn, with Ru at 0.95 Å beneath it as cut"]}, "method": {"name": "r²SCAN on a slab", "program": "dft", "known_error": "In our r²SCAN tests, work functions were 0.2 eV too low on average and up to 0.7 (37 faces of 16 crystals), and five elements' mean surface energies within 21% of measurement; compounds' are untested."}, "notes": ["The surface stress is rough: in our test on one face of a metal, it went from 0.8 to 1.9 N/m with the mesh and the thickness.", "The cut isn't flat, but goes round some atoms.", "The slab's two sides differ, so its energy and stress are their means, and any pair of numbers is in the order of the terminations.", "The slab is bare and stoichiometric. A learned potential (PET-OMat) chose its cut and starting positions, from which r²SCAN relaxed it, with its middle held. A reconstruction may have been missed, and no other thickness was tried.", "The values leave out spin–orbit coupling."], "structure": {"cell": {"a": 8.217, "b": 4.14, "c": 13.746}, "sites": [["Ru", "4c", 0.0416, 0.25, 0.1446], ["Ru", "4c", 0.1497, 0.25, 0.3693], ["Zn", "4c", 0.1576, 0.25, 0.8681], ["Zn", "4c", 0.4118, 0.25, 0.7576], ["Zn", "4c", 0.4634, 0.25, 0.9604], ["Sn", "4c", 0.3451, 0.25, 0.1963], ["Sn", "4c", 0.3539, 0.25, 0.5226]], "relaxed_in": "r²SCAN", "starting_structure": "a measured one from the Crystallography Open Database", "slab": {"atoms": 56, "thickness_A": 14.1, "surface_cell": {"a": 4.14, "b": 16.01, "gamma": 90.0}}}, "values": {"mean_surface_energy_J_per_m2": 1.51, "work_function_eV": [4.37, 4.19], "mean_tensile_surface_stress_averaged_over_directions_N_per_m": 1.2, "outer_atoms_move_out_from_slab_middle_A": [{"Sn": 0.14}, {"Zn": 0.09}]}, "ground_state": {"method": "r²SCAN", "program": "dft", "energy_above_hull_meV_per_atom": 0, "magnetic_order": "none"}, "notes_on_the_results": {"notes": ["The cut breaks 22.6 Zn–Sn (2.95 to 3.44 Å), 9.0 Ru–Zn (2.61 to 2.80 Å), 7.5 Ru–Sn (2.59 to 2.87 Å), 7.5 Zn–Zn (2.41 to 2.81 Å) and 1.5 Ru–Ru (3.21 Å) bonds per nm², for the two new faces together.", "Another cut of this face gives 1.5 J/m², as the mean of its two sides.", "Another cut of this face gives 1.52 J/m²."]}, "run_times": {"this_property": ["The learned potential PET-OMat, first guess at the structure, which DFT may not use (28 atoms): 7 s on 4 vCPUs (Intel Xeon).", "The learned potential PET-OMat, screening and relaxations of candidate slabs, 4 runs: from 67 s (at most 112 atoms, 1 face) to 8.1 min (at most 112 atoms, 13 faces) on 16 vCPUs, summing to 14 min.", "r²SCAN relaxation in a fixed cell, 6 runs (cell with vacuum): from 23 s (28 atoms, 45 k-points, 7 steps) to 7.9 min (56 atoms, 27 k-points, 7 steps) on 16 vCPUs, summing to 17 min.", "r²SCAN single point, 9 runs: from 38 s (28 atoms, 98 k-points, cell with vacuum) to 5.1 min (56 atoms, 56 k-points, cell with vacuum) on 16 vCPUs, summing to 21 min.", "Together these used 14 vCPU-hours.", "These runs were for 6 cuts of its faces together."]}}